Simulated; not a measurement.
{"formula": "KTeF5", "space_group": "Pbcm", "property": "electronic permittivity and Born charges", "method": {"name": "HSE06 perturbation theory, with the ions held, on the structure from r²SCAN", "program": "dft", "known_error": "In our tests of HSE06 on 19 crystals without moments, the electronic permittivity was typically 2% from the measured one, and at worst 35% too low."}, "notes": ["The indices and the reflectance, at normal incidence, hold well below the gap and above the vibrations, and the polarisability is by Clausius and Mossotti's relation. A single permittivity is a mean over directions, and the single index and the reflectance follow from the mean electronic permittivity. The principal indices are listed lowest first, and the birefringence is their spread.", "Tensors have x along a and y in the plane of a and b, and a Born tensor is that of the atom at its site's listed position, with a row for each direction of the field. An element's sites are numbered in the structure's order.", "The structure's stability wasn't tested in HSE06.", "The values leave out spin–orbit coupling.", "The remaining notes are on the crystal's structure and ground state.", "The gap of a halide in r²SCAN is typically 25 to 35% too narrow, by our tests."], "structure": {"cell": {"a": 4.665, "b": 9.184, "c": 11.32}, "sites": [["K", "4c", 0.0071, 0.25, 0], ["Te", "4d", 0.3809, 0.0609, 0.25], ["F", "4d", 0.0968, 0.2089, 0.25], ["F", "8e", 0.1161, 0.512, 0.6268], ["F", "8e", 0.4717, 0.693, 0.1259]], "relaxed_in": "r²SCAN", "starting_structure": "a measured one from the Crystallography Open Database"}, "values": {"electronic_permittivity": 2.07, "refractive_index": 1.44, "principal_refractive_indices": [1.429, 1.432, 1.458], "birefringence": 0.029, "reflectance_below_the_gap": 0.032, "electronic_polarisability_Å3_per_formula_unit": 7.62, "electronic_permittivity_tensor": [[2.05, 0, 0], [0, 2.04, 0], [0, 0, 2.13]], "born_charges_e": [{"site": "K", "mean": 1.25, "tensor": [[1.16, 0, 0], [0, 1.16, -0.05], [0, -0.03, 1.41]]}, {"site": "Te", "mean": 3.78, "tensor": [[3.66, 0.56, 0], [0.72, 3.58, 0], [0, 0, 4.08]]}, {"site": "F1", "mean": -0.85, "tensor": [[-0.98, 0.37, 0], [0.33, -0.93, 0], [0, 0, -0.63]]}, {"site": "F2", "mean": -1.04, "tensor": [[-1.13, 0.14, -0.56], [0.38, -0.8, 0.44], [-0.65, 0.24, -1.21]]}, {"site": "F3", "mean": -1.04, "tensor": [[-0.8, 0.35, -0.38], [0.18, -1.11, 0.57], [-0.24, 0.63, -1.22]]}]}, "ground_state": {"method": "r²SCAN", "program": "dft", "energy_above_hull_meV_per_atom": 0, "magnetic_order": "none"}, "run_times": {"this_property": ["HSE06 single point (28 atoms, 6 k-points): 18 s on 16 vCPUs (Intel Xeon).", "HSE06 DFPT permittivity and Born charges with their ground state (28 atoms, 6 k-points, further k-points of its own for the field's response): 64 s on 16 vCPUs (AMD EPYC).", "Together these used 22 vCPU-minutes."]}}